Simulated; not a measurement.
{"formula": "LaCuMnSe3", "space_group": "P2_1/m", "property": "electronic permittivity and Born charges", "method": {"name": "HSE06 perturbation theory, with the ions held, on the structure from r²SCAN, in its magnetic order and averaged over that order's domains", "program": "dft", "known_error": "In our tests of HSE06 on 15 magnetic insulators, beside four in which it gave no value or didn't finish, the electronic permittivity was typically 6% from the measured one, and no crystal's mean error was much over 10%, except in two compounds of Eu, whose values were 20 and 51% too high."}, "notes": ["The indices and the reflectance, at normal incidence, hold well below the gap and above the vibrations, and the polarisability is by Clausius and Mossotti's relation. A single permittivity is a mean over directions, and the single index and the reflectance follow from the mean electronic permittivity. The principal indices are listed lowest first, and the birefringence is their spread.", "Tensors have x along a and y in the plane of a and b, and a Born tensor is that of the atom at its site's listed position, with a row for each direction of the field. An element's sites are numbered in the structure's order.", "The structure's stability wasn't tested in HSE06.", "The remaining notes are on the crystal's structure and ground state.", "r²SCAN can choose the wrong magnetic order, or give one to a crystal that really has none."], "caution": "Some of these results are doubtful; see the notes after them.", "values": {"electronic_permittivity": 7.83, "refractive_index": 2.8, "principal_refractive_indices": [2.702, 2.825, 2.866], "birefringence": 0.164, "reflectance_below_the_gap": 0.224, "electronic_polarisability_Å3_per_formula_unit": 22.7, "electronic_permittivity_tensor": [[7.49, 0, -0.3], [0, 8.21, 0], [-0.3, 0, 7.8]], "born_charges_e": [{"site": "La", "mean": 4.26, "tensor": [[4.04, 0, -0.82], [0, 4.71, 0], [-0.69, 0, 4.04]]}, {"site": "Cu", "mean": 0.65, "tensor": [[0.53, 0, 0.12], [0, 0.87, 0], [0.13, 0, 0.55]]}, {"site": "Mn", "mean": 2.74, "tensor": [[2.74, 0, 0.27], [0, 2.8, 0], [0.31, 0, 2.68]]}, {"site": "Se1", "mean": -2.61, "tensor": [[-2.52, 0, -0.2], [0, -2.75, 0], [-0.14, 0, -2.56]]}, {"site": "Se2", "mean": -2.73, "tensor": [[-3.23, 0, 0.46], [0, -3.06, 0], [0.29, 0, -1.9]]}, {"site": "Se3", "mean": -2.31, "tensor": [[-1.56, 0, 0.18], [0, -2.57, 0], [0.1, 0, -2.8]]}]}, "structure": {"cell": {"a": 7.999, "b": 4.011, "c": 8.756, "beta": 103.53}, "sites": [["La", "2e", 0.1911, 0.25, 0.244], ["Cu", "2e", 0.0772, 0.25, 0.5791], ["Mn", "2e", 0.6646, 0.25, 0.1546], ["Se", "2e", 0.1014, 0.25, 0.8641], ["Se", "2e", 0.5657, 0.25, 0.8433], ["Se", "2e", 0.7589, 0.25, 0.4765]], "relaxed_in": "r²SCAN", "starting_structure": "a calculated one from the Alexandria database"}, "ground_state": {"method": "r²SCAN", "program": "dft", "energy_above_hull_meV_per_atom": 24, "magnetic_order": "antiferromagnetic"}, "notes_on_the_results": {"notes": ["Where the gap without exact exchange is narrow or closed, as it is here, HSE06's electronic permittivity can be far off.", "The remaining notes are on the crystal's structure and ground state.", "Without a U, the gap in r²SCAN of a compound with moments on an open d shell can be several times too narrow."]}, "run_times": {"this_property": ["HSE06 single point (24 atoms, 3×3×3 k-mesh, spin-polarised): 3.1 min on 16 vCPUs (Intel Xeon).", "HSE06 DFPT permittivity and Born charges with their ground state (24 atoms, 3×3×3 k-mesh, further k-points of its own for the field's response, spin-polarised): 3.5 h on 32 vCPUs (Intel Xeon).", "Together these used 113 vCPU-hours."]}}